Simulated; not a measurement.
{"formula": "YSc2In3", "space_group": "P4/mmm", "property": "relaxed structure and formation energy", "method": {"name": "r²SCAN", "program": "dft", "known_error": "On alloys and other crystals with few anions or none in our tests, it missed measured formation enthalpies by 0.05 eV per atom and volumes by 1.5% on average. Its competing phases and elements may have used any of our builds. Put on one zero, their energies agreed within 0.13 meV per atom in nine of ten, but about one magnetic run in fifty ended in another state."}, "notes": ["A learned potential took the relaxation's first steps, and DFT finished it. No distortion of lower symmetry was looked for, except any that an order of spins or orbitals brings, so the crystal may be unstable against one.", "The hull is built from a list of measured and predicted phases of these elements, in the same method. Most of those were relaxed by a learned potential and then loosely by DFT, which in a few left the potential's cell as it was.", "In our tests the cohesive energies of 22 transition metals missed by 0.4 eV per atom on average, and a compound carries its elements' errors in proportion.", "The states at the Fermi level are averaged over about 0.1 eV.", "A label such as In1 counts that element's sites, in the structure's order.", "The formation energy is relative to hcp Y (ferromagnetic in r²SCAN, unlike the real metal; the moments lower that metal by about 40 meV per Y atom), hcp Sc (ferromagnetic in r²SCAN, unlike the real metal; the moments lower that metal by about 40 meV per Sc atom) and tetragonal In.", "Our list of phases has no other structure of this formula, so none was compared."], "caution": "Some of these results are doubtful; see the notes after them.", "structure": {"cell": {"a": 3.593, "c": 10.991}, "sites": [["Y", "1a", 0, 0, 0], ["Sc", "2g", 0, 0, 0.3425], ["In", "1d", 0.5, 0.5, 0.5], ["In", "2h", 0.5, 0.5, 0.1843]], "relaxed_in": "r²SCAN", "before_relaxation": {"source": "a calculated one from the Alexandria database", "space_group": "P4/mmm", "cell": {"a": 3.603, "c": 11.04}, "sites": [["Y", "1a", 0, 0, 0], ["Sc", "2g", 0, 0, 0.3417], ["In", "1d", 0.5, 0.5, 0.5], ["In", "2h", 0.5, 0.5, 0.1832]]}}, "values": {"formation_energy_eV_per_atom": -0.537, "energy_above_hull_meV_per_atom": 41, "cohesive_energy_eV_per_atom": 3.77, "band_gap_eV": 0.0, "states_at_fermi_level_per_eV_per_atom": 0.41, "unenhanced_sommerfeld_coefficient_mJ_per_K2_per_mol_of_atoms": 0.96, "density_g_per_cm3": 6.12, "volume_Å3_per_atom": 23.65, "magnetic_order": "antiferromagnetic", "kind_of_order_is_decided_in_this_method": false, "net_moment_μB_per_formula_unit": 0.0, "dimensions_of_bonding": 3, "is_polar": false, "nearest_neighbours_Å": {"Sc–In": 3.07, "Y–In": 3.25}, "neighbours": {"Y": "8 In at 3.25 Å and 4 Y at 3.59 Å", "Sc": "8 In (4 at 3.07 and 4 at 3.08 Å) and 5 Sc (1 at 3.46 and 4 at 3.59 Å)", "In1": "8 Sc at 3.07 Å and 6 In (2 at 3.47 and 4 at 3.59 Å)", "In2": "4 Sc at 3.08 Å, 4 Y at 3.25 Å and 5 In (1 at 3.47 and 4 at 3.59 Å)"}, "shortest_distances_of_other_pairs_Å": {"Y–Sc": 3.76}, "lowest_mixture_of_other_formulas": [{"formula": "ScIn", "space_group": "P4/mmm", "share_of_atoms": 0.667, "formation_energy_eV_per_atom": -0.556, "structure_is_from": "the Materials Project"}, {"formula": "YIn", "space_group": "Cmcm", "share_of_atoms": 0.333, "formation_energy_eV_per_atom": -0.621, "structure_is_by_analogy": true}], "energy_above_that_mixture_meV_per_atom": 41}, "notes_on_the_results": {"notes": ["The YIn in the mixture lies 17 meV per atom below a measured form, which is in space group Pm-3m (COD 1539397).", "The relaxed crystal is itself among the listed phases, one from Alexandria.", "The magnetic order is undecided, since the lowest states are too close to rank with confidence. DFT often gives a metal weak moments that the real one lacks, so this one's may not be real."]}, "run_times": {"relaxation_and_ground_state": ["The learned potential PET-MAD, first guess at the structure, which DFT may not use (6 atoms): 17 s on 4 vCPUs (AMD EPYC).", "r²SCAN single point, 10 runs: from 7 s (6 atoms, 256 k-points, light settings) to 34 s (6 atoms, 64 k-points, spin-polarised) on 4 vCPUs (AMD EPYC), summing to 3.5 min.", "r²SCAN single point (12 atoms, 392 k-points, spin-polarised): 14 s on 16 vCPUs (AMD EPYC).", "r²SCAN relaxation (6 atoms, 256 k-points, spin-polarised, 5 steps): 13 s on 16 vCPUs (AMD EPYC).", "r²SCAN single point with band energies (12 atoms, 392 k-points, bands at 96 k-points, spin-polarised): 24 s on 16 vCPUs (AMD EPYC).", "Together these used 29 vCPU-minutes."]}}